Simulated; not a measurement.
{"material": "amorphous La₀.₅Sc₀.₅O₁.₂₉N₀.₁₄ on GaN", "family": "amorphous insulators on GaN and silicon carbide", "design": {"channel": "GaN", "host": "Sc", "guest": "La", "share": 0.5, "nitrogen": 0.1}, "what": "one cell of amorphous La₀.₅Sc₀.₅O₁.₂₉N₀.₁₄", "formula": "La20Sc20N6O51", "method": "Quenched from the melt with the learned potential PET-MAD, which also gave the vibrations, and relaxed with its cell in r²SCAN (our DFT code). The gap with vibrations is from one snapshot, so its difference from the gap at rest is noisy. A gap is at Γ. It passes over one filled level for every 20 anions, and up to as many empty ones that are spread over fewer than ten atoms. The optical permittivity is from r²SCAN in VASP.", "check_against_measurements": {"summary": "Barriers for holes were compared with 18 photoemission values from three groups, mostly of simple oxides on GaN. A change of insulator within one group's values was 0.63 eV off, against 1.03 eV for predicting no change, but among the metal oxides alone it was hardly better than predicting no change. Barriers for electrons failed the same check (1.6 eV off, no better than no change), and oxynitrides, the interface's own dipole and the other properties are unchecked.", "properties": {"barrier for holes": {"bar": "missed, with an error in a change of 0.63 eV, where 0.5 was allowed and predicting no change gives 1.03", "least_change_taken_as_resolved": "0.65 eV"}}, "failed": {"barrier for electrons": "an error in a change of 1.63 eV, against a bar of 0.50 and 1.60 for predicting no change"}}, "known_limit": "Against 12 measured cases on GaN and SiC, ten of this method's conduction edges were within about 0.8 eV, as often high as low. MgO's was about 3 eV too low, and that of an oxide of Al and Ti 1.5 eV too high. So a change in the barrier for electrons between insulators was no better than predicting none.", "caveats": ["By our own rule, a cell is partly crystallised if its cations' strongest Bragg peak is over half a perfect crystal's. Glassy ones have 0.15 to 0.4 of it, and some lie between.", "The hybrid's gaps of these glasses can miss those of real films by about 2 eV either way. Silica's is 9.9 eV against a measured 8.9 (Afanas'ev and Stesmans, 2000), and MgO's barriers on GaN are 2.3 eV for holes and 0.1 for electrons, against a measured 1.2 and 2.8 (Supardan and colleagues, 2019)."], "quench_ps": 14.4, "partly_crystallised": false, "density_g_cm3": 5.099, "optical_permittivity_zz": 4.438, "gap_ev": {"r2scan": 3.197, "hse06": 3.972, "dielectric_dependent_pbe0": 4.515, "dielectric_dependent_pbe0_with_vibrations": 4.494}, "cations": {"La": {"anions_around": 6.1, "median_bond_angstrom": 2.46}, "Sc": {"anions_around": 5.5, "median_bond_angstrom": 2.103}}, "largest_force_left_ev_angstrom": 0.053, "structure_from_learned_potential": {"lattice_angstrom": [[11.412, 0.0, 0.0], [0.0, 11.412, 0.0], [0.0, 0.0, 11.412]], "sites_fractional": [["O", 0.1363, 0.5197, 0.5285], ["La", 0.1549, 0.7224, 0.5985], ["La", 0.381, 0.8419, 0.4019], ["La", 0.6164, 0.1841, 0.7675], ["O", 0.2854, 0.4078, 0.7801], ["O", 0.0784, 0.0031, 0.388], ["O", 0.0132, 0.2716, 0.6039], ["La", 0.0898, 0.4321, 0.7291], ["O", 0.3828, 0.6917, 0.2548], ["Sc", 0.9171, 0.6403, 0.8385], ["O", 0.5754, 0.8242, 0.4451], ["Sc", 0.8049, 0.5423, 0.2867], ["La", 0.4947, 0.5156, 0.2659], ["O", 0.7464, 0.5743, 0.8767], ["O", 0.9769, 0.658, 0.0049], ["O", 0.3542, 0.7524, 0.5905], ["O", 0.0846, 0.8725, 0.9282], ["Sc", 0.3136, 0.2295, 0.7916], ["O", 0.8169, 0.9582, 0.3986], ["O", 0.8463, 0.0721, 0.6907], ["O", 0.6736, 0.4075, 0.313], ["La", 0.9395, 0.2096, 0.9351], ["O", 0.1483, 0.7796, 0.3826], ["Sc", 0.6551, 0.7091, 0.7907], ["O", 0.5264, 0.5954, 0.739], ["Sc", 0.9759, 0.477, 0.06], ["La", 0.175, 0.6143, 0.2583], ["N", 0.5083, 0.5435, 0.4759], ["O", 0.166, 0.9311, 0.6723], ["Sc", 0.7946, 0.4258, 0.7878], ["O", 0.8728, 0.991, 0.9816], ["O", 0.3691, 0.2114, 0.1899], ["Sc", 0.1578, 0.6837, 0.9592], ["N", 0.1429, 0.0674, 0.145], ["Sc", 0.6841, 0.3607, 0.0634], ["Sc", 0.1845, 0.0191, 0.9751], ["Sc", 0.6439, 0.4253, 0.5004], ["O", 0.6135, 0.0891, 0.5446], ["N", 0.9558, 0.41, 0.884], ["La", 0.7038, 0.833, 0.2744], ["O", 0.6207, 0.0385, 0.8986], ["O", 0.9534, 0.7999, 0.577], ["O", 0.4218, 0.0986, 0.7174], ["La", 0.9681, 0.1113, 0.2532], ["La", 0.0107, 0.3842, 0.4199], ["Sc", 0.9627, 0.8532, 0.4015], ["La", 0.41, 0.807, 0.0765], ["O", 0.5645, 0.8424, 0.7079], ["O", 0.9888, 0.5044, 0.2522], ["La", 0.3419, 0.4219, 0.507], ["O", 0.8566, 0.7071, 0.3705], ["O", 0.738, 0.2949, 0.908], ["O", 0.3301, 0.0526, 0.4499], ["O", 0.9705, 0.8865, 0.2171], ["O", 0.8011, 0.488, 0.1068], ["Sc", 0.2728, 0.1062, 0.2847], ["Sc", 0.9478, 0.8398, 0.0509], ["Sc", 0.8461, 0.2148, 0.5852], ["N", 0.7272, 0.3304, 0.6491], ["O", 0.8283, 0.4894, 0.4566], ["O", 0.6596, 0.6396, 0.2252], ["O", 0.5922, 0.7513, 0.9542], ["O", 0.8235, 0.7958, 0.8201], ["La", 0.2035, 0.3226, 0.1484], ["Sc", 0.7009, 0.9103, 0.9807], ["La", 0.3805, 0.9015, 0.765], ["Sc", 0.6952, 0.6294, 0.047], ["O", 0.1386, 0.2347, 0.3367], ["O", 0.6525, 0.2132, 0.1444], ["O", 0.7071, 0.6911, 0.6098], ["O", 0.8577, 0.225, 0.4058], ["N", 0.5073, 0.2957, 0.4639], ["O", 0.3294, 0.6887, 0.9214], ["O", 0.2863, 0.2434, 0.6067], ["O", 0.7852, 0.7834, 0.0837], ["O", 0.154, 0.1655, 0.8661], ["La", 0.4886, 0.111, 0.0467], ["La", 0.6523, 0.2011, 0.3459], ["La", 0.7103, 0.9191, 0.581], ["Sc", 0.4422, 0.1492, 0.5448], ["O", 0.5925, 0.937, 0.1259], ["O", 0.9927, 0.2901, 0.1076], ["O", 0.9042, 0.5446, 0.6875], ["O", 0.4561, 0.2682, 0.8921], ["N", 0.352, 0.9715, 0.9584], ["O", 0.3287, 0.9421, 0.2365], ["La", 0.1478, 0.1017, 0.5541], ["La", 0.972, 0.9249, 0.7636], ["O", 0.2873, 0.4486, 0.2978], ["La", 0.428, 0.5096, 0.8828], ["Sc", 0.8538, 0.6404, 0.5446], ["Sc", 0.151, 0.8996, 0.2285], ["Sc", 0.5261, 0.6838, 0.5798], ["O", 0.1629, 0.5137, 0.0598], ["O", 0.1836, 0.7686, 0.1174], ["O", 0.095, 0.6511, 0.7897], ["O", 0.5613, 0.4887, 0.0513]]}, "structure_after_r2scan": {"lattice_angstrom": [[11.266, -0.054, 0.171], [-0.054, 11.433, 0.092], [0.171, 0.092, 11.576]], "sites_fractional": [["O", 0.1336, 0.5204, 0.5316], ["La", 0.1511, 0.723, 0.5973], ["La", 0.3817, 0.8424, 0.3992], ["La", 0.6146, 0.1801, 0.7697], ["O", 0.2921, 0.4066, 0.7647], ["O", 0.0868, 0.0008, 0.3805], ["O", 0.0108, 0.2709, 0.6021], ["La", 0.089, 0.4284, 0.7258], ["O", 0.3826, 0.6923, 0.2531], ["Sc", 0.9177, 0.6366, 0.8398], ["O", 0.5769, 0.8256, 0.4445], ["Sc", 0.8053, 0.5421, 0.2873], ["La", 0.4933, 0.5155, 0.2703], ["O", 0.7419, 0.573, 0.8786], ["O", 0.977, 0.6552, 0.0033], ["O", 0.3533, 0.7551, 0.5893], ["O", 0.0917, 0.8699, 0.925], ["Sc", 0.3122, 0.2261, 0.7902], ["O", 0.8215, 0.9611, 0.393], ["O", 0.8459, 0.0684, 0.6867], ["O", 0.6744, 0.4104, 0.3182], ["La", 0.9344, 0.21, 0.939], ["O", 0.148, 0.7773, 0.3807], ["Sc", 0.6535, 0.7107, 0.792], ["O", 0.525, 0.5962, 0.7419], ["Sc", 0.9772, 0.4755, 0.0585], ["La", 0.174, 0.6153, 0.2554], ["N", 0.5085, 0.5435, 0.4813], ["O", 0.1638, 0.9325, 0.6691], ["Sc", 0.7906, 0.4264, 0.789], ["O", 0.8823, 0.9875, 0.9786], ["O", 0.3692, 0.2143, 0.1927], ["Sc", 0.1599, 0.6845, 0.9556], ["N", 0.1435, 0.0679, 0.1434], ["Sc", 0.6808, 0.364, 0.062], ["Sc", 0.1835, 0.0207, 0.9753], ["Sc", 0.644, 0.4251, 0.5039], ["O", 0.6191, 0.0932, 0.5435], ["N", 0.9539, 0.4136, 0.8847], ["La", 0.71, 0.8328, 0.2716], ["O", 0.6319, 0.0449, 0.9075], ["O", 0.9507, 0.8017, 0.5725], ["O", 0.4221, 0.0978, 0.7183], ["La", 0.9656, 0.1099, 0.2548], ["La", 0.0122, 0.3857, 0.4203], ["Sc", 0.965, 0.8513, 0.3998], ["La", 0.4112, 0.8071, 0.0744], ["O", 0.5638, 0.846, 0.7119], ["O", 0.9886, 0.5006, 0.249], ["La", 0.34, 0.421, 0.5168], ["O", 0.8583, 0.7064, 0.3699], ["O", 0.7318, 0.2984, 0.9085], ["O", 0.3342, 0.0532, 0.4467], ["O", 0.9694, 0.8843, 0.2159], ["O", 0.7997, 0.4879, 0.1072], ["Sc", 0.2702, 0.105, 0.2865], ["Sc", 0.9546, 0.8362, 0.0523], ["Sc", 0.842, 0.2125, 0.584], ["N", 0.727, 0.3301, 0.6523], ["O", 0.8277, 0.4907, 0.4579], ["O", 0.6606, 0.6399, 0.2257], ["O", 0.5952, 0.7535, 0.9561], ["O", 0.8248, 0.7922, 0.8209], ["La", 0.2038, 0.3239, 0.1509], ["Sc", 0.705, 0.9087, 0.9808], ["La", 0.3743, 0.8961, 0.768], ["Sc", 0.6946, 0.6299, 0.0484], ["O", 0.1342, 0.2327, 0.3344], ["O", 0.6539, 0.2166, 0.1473], ["O", 0.7067, 0.6945, 0.6119], ["O", 0.8576, 0.2274, 0.4074], ["N", 0.5068, 0.2974, 0.4696], ["O", 0.3334, 0.6938, 0.9161], ["O", 0.2823, 0.2355, 0.6059], ["O", 0.788, 0.7819, 0.0825], ["O", 0.1507, 0.1648, 0.8659], ["La", 0.4901, 0.11, 0.0518], ["La", 0.6534, 0.2055, 0.3469], ["La", 0.7127, 0.9196, 0.5764], ["Sc", 0.4422, 0.1466, 0.5462], ["O", 0.5945, 0.9347, 0.1254], ["O", 0.9913, 0.2894, 0.1052], ["O", 0.9033, 0.5466, 0.6884], ["O", 0.4481, 0.2658, 0.8946], ["N", 0.3529, 0.9738, 0.9592], ["O", 0.3315, 0.9447, 0.2344], ["La", 0.1432, 0.0994, 0.5505], ["La", 0.9709, 0.9274, 0.7695], ["O", 0.2814, 0.4506, 0.3026], ["La", 0.4224, 0.5058, 0.884], ["Sc", 0.8537, 0.6397, 0.5457], ["Sc", 0.153, 0.9007, 0.2256], ["Sc", 0.5253, 0.6837, 0.5818], ["O", 0.169, 0.5137, 0.054], ["O", 0.1799, 0.7706, 0.1134], ["O", 0.0973, 0.6511, 0.7888], ["O", 0.5546, 0.4902, 0.0561]]}, "run_times": ["r²SCAN and HSE06 on the channel's crystal in our DFT code (4 atoms): 11 s on 16 vCPUs (Intel Xeon).", "melt, quench and vibrations of the glass with PET-MAD, 6 runs (97 atoms): 1,010 to 1,946 s each on 4 vCPUs (AMD EPYC, Intel Xeon).", "r²SCAN relaxation of the glass in our DFT code, 6 runs (97 atoms): 165 to 887 s each on 16 vCPUs (Intel Xeon).", "levels of the glass in our DFT code, once with HSE06 and twice with dielectric-dependent PBE0, 6 runs (97 atoms): 393 to 632 s each on 16 vCPUs (Intel Xeon).", "melt and quench of the insulator on the channel with PET-MAD, 10 runs (279 atoms): 744 to 1,573 s each on 16 vCPUs (AMD EPYC, Intel Xeon).", "r²SCAN relaxation of the stack in our DFT code, 10 runs (369 atoms): 526 to 1,465 s each on 16 vCPUs (AMD EPYC, Intel Xeon)."]}